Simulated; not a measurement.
{"formula": "Sc8Si3Te4Se", "space_group": "R-3m", "property": "plasma frequency and Fermi velocity", "method": {"name": "r²SCAN", "program": "The DFT code and BoltzTraP2 26.3.1", "known_error": "In our tests on 28 metals, its plasma frequencies missed the measured ones by 13% in the median and were mostly too high, most of all in the magnets Fe and FeSn, at 1.7 and 2.6 times the measured."}, "notes": ["BoltzTraP2 interpolated the bands from 189 irreducible k-points. The sums over the Fermi surface are at 300 K, without spin–orbit coupling. The plasma frequency is Drude's, unscreened. All electrons are taken to have one mean free path λ, which isn't calculated. Correlations that make electrons heavier are left out."], "structure": {"cell": {"a": 7.986, "c": 20.032}, "sites": [["Sc", "6c", 0, 0, 0.239], ["Sc", "18h", 0.1617, 0.8383, 0.0948], ["Si", "9d", 0.5, 0, 0.5], ["Te", "3a", 0, 0, 0], ["Te", "9e", 0.5, 0, 0], ["Se", "3b", 0, 0, 0.5]], "relaxed_in": "r²SCAN", "starting_structure": "a calculated one from the Alexandria database"}, "values": {"plasma_frequency_eV": 3.11, "rms_fermi_velocity_1e5_m_per_s": 5.08, "resistivity_times_mean_free_path_1e-16_ohm_m2": 26.8, "lowest_plasma_frequency_eV": 2.61, "highest_plasma_frequency_eV": 3.33, "resistivity_times_mean_free_path_along_best_axis_1e-16_ohm_m2": 24.0, "resistivity_times_mean_free_path_along_worst_axis_1e-16_ohm_m2": 35.1}, "ground_state": {"method": "r²SCAN", "program": "dft", "energy_above_hull_meV_per_atom": 7, "magnetic_order": "none"}, "notes_on_the_results": {"notes": ["The plasma frequency is 3.33 eV in the ab plane and 2.61 along c, with a root mean square of 3.11. On their own k-mesh, these sums have 0.33 states per eV and atom at the Fermi level.", "The resistivity times λ is 24.0 × 10⁻¹⁶ Ω m² in the ab plane and 35.1 along c, with a harmonic mean of 26.8."]}, "run_times": {"this_property": ["r²SCAN single point with band energies, 5 runs (16 atoms, 5×5×5 k-mesh): from 9 s (bands at 32 k-points) to 36 s (bands at 320 k-points) on 16 vCPUs (AMD EPYC), summing to 1.9 min.", "BoltzTraP2, band interpolation and Boltzmann transport, 3 runs (16 atoms, 4 bands): from 2 s (80 irreducible k-points) to 3 s (189 irreducible k-points) on 4 vCPUs (AMD EPYC), summing to 8 s.", "Together these used 31 vCPU-minutes."]}}